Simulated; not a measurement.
{"formula": "LiPb2NiO6", "space_group": "P1", "property": "magnetic ground state among collinear orders", "method": {"name": "r²SCAN+U (U = 2.4 eV on Ni)", "program": "dft", "known_error": "On oxides and halides with a U in our tests, it told rightly whether a magnet has a net moment or is an antiferromagnet in 158 of 184, missed measured ordered moments by 0.3 μB on average, and gave an order to 10 of 11 that really have none. Its competing phases and elements may have used any of our builds. Put on one zero, their energies agreed within 0.13 meV per atom in nine of ten, but about one magnetic run in fifty ended in another state."}, "notes": ["The moments are spins alone, and a site's is that within a sphere whose radius is about 0.4 of its atom's shortest bond.", "A label such as O1 counts that element's sites, in the structure's order.", "The values with spin–orbit coupling rest on a further run, with no atom moved and the spins started along c. All the others leave it out.", "In our tests on oxides, the gap in r²SCAN with a U missed measured ones by 0.5 eV on average, and was about as often too wide as too narrow."], "caution": "Some of these results are doubtful; see the notes after them.", "values": {"magnetic_order": "ferromagnetic", "kind_of_order_is_decided_in_this_method": false, "net_moment_μB_per_formula_unit": 1.0, "magnetisation_T": 0.1, "site_moments_μB": {"Ni": 0.97, "O1": -0.04, "O2": 0.06, "O3": -0.04, "O4": -0.04, "O5": 0.08}, "with_spin_orbit": {"sizes_of_spin_moments_μB": {"Ni": 0.97}, "net_spin_moment_μB_per_formula_unit": 1.0}, "without_it_on_the_same_k_points": {"sizes_of_spin_moments_μB": {"Ni": 0.97}, "net_spin_moment_μB_per_formula_unit": 1.0}, "list_of_orders": [{"order": "parallel spins", "energy_meV_per_magnetic_atom": 0}, {"order": "spins opposed in half of the Ni–Ni pairs at 5.29 Å, half at 5.58 Å and none at 5.74 Å", "energy_meV_per_magnetic_atom": 0.1}, {"order": "spins opposed in half of the Ni–Ni pairs at 5.29 Å, all at 5.58 Å and none at 5.74 Å", "energy_meV_per_magnetic_atom": 0.7}, {"order": "spins opposed in all of the Ni–Ni pairs at 5.29 Å, half at 5.58 Å and none at 5.74 Å", "energy_meV_per_magnetic_atom": 1.5}]}, "structure": {"cell": {"a": 5.284, "b": 5.295, "c": 5.582, "alpha": 63.6, "beta": 61.76, "gamma": 61.33}, "sites": [["Li", "1a", 0, 0, 0], ["Pb", "1a", 0.2639, 0.2704, 0.1886], ["Pb", "1a", 0.7755, 0.783, 0.6661], ["Ni", "1a", 0.4717, 0.478, 0.5661], ["O", "1a", 0.1153, 0.3748, 0.8187], ["O", "1a", 0.1992, 0.8528, 0.3389], ["O", "1a", 0.367, 0.6818, 0.8258], ["O", "1a", 0.583, 0.2238, 0.353], ["O", "1a", 0.6856, 0.1033, 0.8473], ["O", "1a", 0.8279, 0.5876, 0.3546]], "relaxed_in": "r²SCAN+U (U = 2.4 eV on Ni)", "starting_structure": "a calculated one from the Alexandria database"}, "ground_state": {"method": "r²SCAN+U", "program": "dft", "energy_above_hull_meV_per_atom": 33}, "notes_on_the_results": {"notes": ["By their coarse meshes of k-points, the list's energies can be several meV off.", "The magnetic order is undecided, since the lowest states are too close to rank with confidence. One of them has opposed spins and no net moment, and the values are for another.", "This is the lowest state found from nine collinear starts. The list's distances and energies, per Ni, are from rougher runs with fewer k-points, on the structure relaxed from parallel spins. With the full k-points, and relaxed only where that promised a gain, the best other state lies 0.1 meV per Ni higher. The gap depends on the order: in r²SCAN+U and on the same k-points, another state, with opposed spins and no net moment, has a gap that is 0.08 eV wider. In the rougher runs, an opposed order at +2.0 meV per Ni has a gap in r²SCAN+U that is 0.16 eV wider than parallel spins'. The list leaves out further states, from +1.6 up.", "The electrons with a U may settle in several states, and this is the lowest that a search found in this cell. A run that starts from free atoms' orbitals, with high parallel spins, ends instead in another insulating state with moments of 2.0 μB. That lies 81 meV per atom above the lowest state that a search of the orbitals finds, with both on a starting guess that a learned potential had relaxed and DFT hadn't."]}}